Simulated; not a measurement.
{"formula": "RbTl2InCl4", "space_group": "P2/m", "property": "Bader charges", "method": {"name": "r²SCAN+rVV10, with Bader's analysis of the density", "program": "our DFT code", "known_error": "In our tests on over 100 crystals, our DFT code's and VASP's mean charges of an element differed by 0.01 e in the median, and by about 0.3 e at most, in perchlorates, where our DFT code's match a calculation with all the electrons."}, "notes": ["A Bader charge is not an oxidation state: in a salt it's usually smaller, and in an alloy it also counts how the atoms share the space.", "Our own script averages the atoms' charges, and gives any maximum of the density on a bond between two like atoms of a non-metal or metalloid to those atoms.", "The values leave out spin–orbit coupling.", "The remaining notes are on the crystal's structure and ground state.", "Without spin–orbit coupling, the gap in r²SCAN+rVV10 of a halide of Tl or Pb is typically about 10% too narrow.", "With spin–orbit coupling a gap in r²SCAN+rVV10 is usually too narrow, so it needn't be nearer the real one than the gap without."], "structure": {"cell": {"a": 7.829, "b": 4.527, "c": 7.831, "beta": 109.47}, "sites": [["Rb", "1a", 0, 0, 0], ["Tl", "1e", 0.5, 0.5, 0], ["Tl", "1g", 0.5, 0, 0.5], ["In", "1f", 0, 0.5, 0.5], ["Cl", "2m", 0.2495, 0, 0.7478], ["Cl", "2n", 0.2515, 0.5, 0.2532]], "relaxed_in": "r²SCAN+rVV10", "starting_structure": "a calculated one from the Alexandria database"}, "values": {"mean_charges_e": {"Rb": 0.85, "Tl": 0.72, "In": 0.78, "Cl": -0.77}, "mean_basin_volumes_Å3": {"Rb": 27.6, "Tl": 32.6, "In": 31.8, "Cl": 34.2}}, "ground_state": {"method": "r²SCAN+rVV10", "program": "our DFT code", "energy_above_hull_meV_per_atom": 71, "magnetic_order": "none"}, "run_times": {"this_property": ["Our DFT code, r²SCAN+rVV10 single point with Bader charges (8 atoms, 128 k-points): 39 s on 4 vCPUs (Intel Xeon)."]}}